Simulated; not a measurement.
{"title": "A matched pair for the selective deposition of Ru: Ru(tmm)(CO)₃, with C₆H₆ as the inhibitor, on Ru(0001) and on SiOCH", "precursor": "Ru(tmm)(CO)₃ [tricarbonyl(trimethylenemethane)ruthenium]", "inhibitor": "C₆H₆ [benzene]", "series": ["Selective deposition: Ru(tmm)(CO)₃ [tricarbonyl(trimethylenemethane)ruthenium], after each inhibitor, on two surfaces. The first is bare Ru(0001), and the second is methylated amorphous SiO₂ (a model of SiOCH), with 2.8 Si–CH₃ and 1.4 OH per nm²"], "method": "Plane-wave PAW DFT, on periodic slabs. Learned potentials quenched any glass and proposed the poses and paths, and r²SCAN+rVV10 refined the lowest, so it gives the structures, bond lengths and charges. The other functionals' energies are single points on those structures, with hybrids only where the slab has a gap. A lower pose or path may exist, and only a few sorts of first reaction were searched. On a layer those were up to three sorts at what is left of the surface, and one attack on the inhibitor.", "known_errors": "Such calculations failed our test of whether they predict a measured selectivity. A kinetic rule, which we fixed beforehand, turned their energies into a call of growth on one surface, on the other, or with no selectivity. It was right for 22 of 50 published cases (44%), where always saying “no selectivity” is right for 25. Of the 25 selective cases it got 6 and had 3 backwards, and it called 9 of the other 25 selective. Where all the functionals agreed it was right for 19 of 38. On 24 further cases it got 11, as does that same guess. This tests the slabs, the energies and that rule together, and says nothing of any one energy's accuracy. The simpler comparisons of rates that are given here weren't tested themselves, and neither they nor the methods' agreement should be read as a forecast of whether or where a film grows. Each surface is one small, ideal patch, which is taken to stay as it is. A rate is that of the most reactive site that was found, however scarce, so a face with few such sites can seem as reactive as one with many. Steps, grain boundaries, dirt, later reactions, the precursor's decomposition in the gas and the growth of nuclei are left out, so a ratio of first steps' rates isn't a film's selectivity. This method's transition states missed our check against measurements: r²SCAN+rVV10 put 18 of 19, mostly of small molecules on silicon and metals, lower against the gas than experiments do, and was off by 0.38 eV on average (76% of their mean size, or 3.7 decades in a rate at 250 °C), and rev-vdW-DF2 by 0.30 eV (59%). A second check judged r²SCAN+rVV10's mean errors by pass marks that we fixed beforehand. Its measurements are mostly of small molecules, and its desorptions mostly of weakly bound ones, near 200 K. The 55 free-energy barriers to desorption from metals were 22% off, mostly too high, which passes, but is no better than guessing one value for all (rev-vdW-DF2 was 30% off, mostly too low, and misses). Without Au and Ag r²SCAN+rVV10's error is 32%, which would miss. The 31 on bare oxides and graphite were 18% off, which passes (rev-vdW-DF2 was 29% off, and misses). The 20 prefactors of desorption were 1.5 decades off, mostly too high, which only just passes, but is no better than guessing one value for all. The 16 free-energy barriers to a first reaction on metals were 26% off, mostly too low, which misses (rev-vdW-DF2 was 26% off, mostly too low, and misses). The 14 free-energy barriers to a layer's decomposition on metals were 51% off, mostly too high, which misses, and is no better than guessing one value for all (rev-vdW-DF2 was 50% off, and misses). The worst was four times too high, in a perfect layer that left its fragments no free site, and 3 more layers gave no value. The 10 chances that a precursor reacts at a collision were 4.2 decades off, too high in 8, which misses, and is no better than guessing one value for all (rev-vdW-DF2 was 4.0 decades off, too high in 8, and misses). About half of those references are our estimates from the dose that saturates a face, whereas the calculation is for its best site. The 12 chances that H₂ or CH₄ reacts at a collision with a metal were 1.6 decades off, too high in 12, which passes (rev-vdW-DF2 was 1.0 decades off, too high in 10, and passes). The 43 full layers' densities were 27% off, which misses. On metals the outcome was right for 42 of 43 molecules that react on heating, and 18 of 27 that leave whole, which misses. Another 5 of its slowest cases hadn't ended. No rate was checked for a precursor of Mo, Ru or Hf, on a native oxide, or for any precursor on a layer. The SiOCH slab may not be in its lowest form. ", "definitions": "Energies are electronic ones, in eV, with no zero-point term. A binding energy, a top and a reaction energy count from the surface and the molecule apart, and are negative where they lie lower. A reaction's top is its highest saddle, or what stands in for one, and its products may lie higher still. Its barrier is that top above the whole molecule's bound state, as it's given. No barrier was searched between that state and the gas or a path's start, so the desorption barrier is taken as the binding's size. A reaction's values are those of the site where its path was followed, and its product may lie lower at another. A table of the fastest reaction's rates takes each method's own fastest at each temperature. But on a layer each reaction's way in from the gas was followed too, and gives the top where it's the harder step. A star marks what is bound to the surface, and ·H a molecule or ligand that has taken up a hydrogen.", "rates": {"about": "Rates are by transition-state theory, from each named method's energies on r²SCAN+rVV10's structures, with a value for each temperature. The spread is the range of the methods' logarithms. rev-vdW-DF2 and optB88-vdW are close kin, so their agreement shows little. Gases are ideal, with their translation, rigid rotation, symmetry number and spin. Calculated vibrations are r²SCAN+rVV10's harmonic ones, of the whole molecule and of the surface's light atoms that it engages. A small imaginary one counts as real, and any under 50 cm⁻¹ is raised to that. Estimated vibrations come from a rule of ours, which turns a gas's rigid motions into soft vibrations and is fitted to calculated ones, so their prefactors are only typical ones. On 919 calculated states, most of them outside that fit, it misses the free energy's thermal part by 12% on average (about 13-fold in a rate at 280 °C), and by far more with bulky ligands, so it's shifted to match a like calculated state where there is one. For a bulky precursor that is bonded or reacting on an insulator's layer, that shift instead comes from fits of ours to how tightly its structure is held, made on about 4,000 calculated states. With each face left out in turn, they miss those states' thermal part by 5% on average (about threefold in a rate at 250 °C). They're less sure in the most crowded states, and at a top that is no saddle. On a conductor's layer the same fits are used, and are less sure, since they were made on insulators. They're corrected there by half of their mean miss on the clean face, for that precursor or else for others. Every site is taken to cover 0.2 nm², to match the calculated one, to ignore its neighbours and to trap each molecule that strikes it while it's empty. Desorption follows from that by detailed balance. “At once” marks a constant over kT/h, about 10¹³ s⁻¹, where this theory fails and no spread is given. A reaction's rate is how fast an unreacted site is converted for good, if that were its only reaction. A product can fall back until its by-product leaves, or until a further step uses it up, which is assumed to take a second. Only the time that a site spends unreacted is counted, so a rate can exceed that step's. An H atom that splits off an arriving molecule on a metal is assumed not to return. The rate includes the wait for a molecule, so it can't exceed the collisions, and methods that all reach that limit may still differ on the barrier. Tunnelling, other conformers and a weakly bound molecule's free gliding are left out, so the spread isn't the whole error. These are single steps on an ideal face, and not rates of growth.", "celsius": [150, 250, 350], "pressures_Pa": {"precursor": 10, "inhibitor": 100}}, "surfaces": {"Ru(0001)": {"is": "bare Ru(0001)", "work_function_eV": {"r²SCAN+rVV10": 5.15}}, "SiOCH": {"is": "methylated amorphous SiO₂ (a model of SiOCH), with 2.8 Si–CH₃ and 1.4 OH per nm²", "note": "This is one patch of 1.5 nm² of one glass, whose sites differ from each other and from other patches'. It has strained small rings, and hollows about 5 Å deep. Its methyls are all on top, where a real low-k film also has them inside, and often pores.", "slab's_band_edges_from_the_vacuum_eV": {"r²SCAN+rVV10": {"highest_filled": -7.73, "lowest_empty": -1.43}, "HSE06-D3(BJ)": {"highest_filled": -8.57, "lowest_empty": -1.24}}}}, "precursor_on_the_clean_surfaces": {"Ru(0001)": {"doubts": ["Some of these results are doubtful; see the notes after them."], "whole_molecule": {"held_by": "10 bonds between its C and the face's Ru, 3 bonds between its Ru and the face's Ru and 1 bond between its O and the face's Ru", "shortest_distances_Å": {"its C to the face's Ru": 2.0, "its Ru to the face's Ru": 2.66, "its O to the face's Ru": 2.19}, "its_most_stretched_bond": "Ru–C, by 61%", "bader_charge_of_the_bound_molecule_e": -1.39, "binding_energy_eV": {"r²SCAN+rVV10": -4.17, "rev-vdW-DF2": -3.54, "optB88-vdW": -3.2, "spread": "0.97 eV (23%)"}, "vibrations": "calculated", "desorption": {"log10_prefactor_per_second_at_250_C": 18.9, "log10_rate_constant_per_second": {"r²SCAN+rVV10": [-32.3, -22.5, -15.8], "rev-vdW-DF2": [-24.7, -16.3, -10.7], "optB88-vdW": [-20.7, -13.1, -8.0], "spread": [11.6, 9.4, 7.8]}}}, "fastest_reaction_by_r²SCAN+rVV10_at_250_C": {"equation": "Ru(tmm)(CO)₃ → C₇H₅O₃Ru* + H*, by C–H scission", "doubts": ["Its top is the highest structure on the lowest way through all that DFT's search calculated, and may be no true saddle.", "Some of these results are doubtful; see the notes after them."], "sort": "scission of one of its C–H bonds", "lengths_at_its_top_Å": {"C–H, parting": 1.57}, "bader_charge_of_the_gas's_atoms_at_its_end_e": -1.74, "reaction_energy_eV": {"r²SCAN+rVV10": -4.55, "rev-vdW-DF2": -3.88, "optB88-vdW": -3.49, "spread": "1.06 eV (23%)"}, "vibrations": "calculated", "log10_prefactor_per_second_at_250_C": 13.1, "notes_on_the_results": {"doubts": ["An approximate top stands in for its transition state, so its rate is rough."]}}, "other_reactions": [{"equation": "Ru(tmm)(CO)₃ → Ru(tmm)(CO)₂* + CO*", "doubts": ["Some of these results are doubtful; see the notes after them."], "r²SCAN+rVV10": {"reaction_energy_eV": -4.26}, "notes_on_the_results": {"doubts": ["At 250 °C its product mostly falls back.", "Its top has no imaginary vibration among the atoms that were moved, so it's very flat, or needs more of the face to move.", "Its reaction energy is that of a lower form of the product, to which no way was calculated."]}}], "notes_on_the_results": {"doubts": ["The bound molecule has a bond far longer than in the gas (Ru–C, by 61%), so it's only loosely called whole. Its binding, and the barriers that count from it, are those of a molecule that has already opened or partly come apart."]}}, "SiOCH": {"cell": "1.45 nm², 109 atoms before the gas, 1×1 k-points and 540 eV", "whole_molecule": {"held_by": "1 hydrogen bond between its O and the face's H", "shortest_distances_Å": {"its O to the face's H": 2.1}, "bader_charge_of_the_bound_molecule_e": 0.0, "binding_energy_eV": {"r²SCAN+rVV10": -0.62, "rev-vdW-DF2": -0.55, "optB88-vdW": -0.78, "HSE06-D3(BJ)": -0.7, "ωB97M-V": -0.64, "spread": "0.23 eV (37%)"}, "vibrations": "calculated", "desorption": {"log10_prefactor_per_second_at_250_C": 17.4, "log10_rate_constant_per_second": {"r²SCAN+rVV10": [12.6, "at once"], "rev-vdW-DF2": [12.3, "at once", "at once"], "optB88-vdW": [9.5, 11.0, 12.0], "HSE06-D3(BJ)": [10.5, 11.8, 12.7], "ωB97M-V": [11.2, 12.4, "at once"]}}}, "fastest_reaction_by_r²SCAN+rVV10_at_250_C": {"equation": "O–H* + Ru(tmm)(CO)₃ → O–Ru(CO)₃(tmm·H)*", "doubts": ["Some of these results are doubtful; see the notes after them."], "sort": "addition of the face's O–H to its tmm ligand and its Ru", "lengths_at_its_top_Å": {"O–H, parting": 0.99, "H–C, forming": 1.87, "Ru–O, forming": 2.7}, "bader_charge_of_the_gas's_atoms_at_its_end_e": 0.73, "reaction_energy_eV": {"r²SCAN+rVV10": -0.94, "rev-vdW-DF2": -0.77, "optB88-vdW": -1.09, "HSE06-D3(BJ)": -0.95, "ωB97M-V": -1.05, "spread": "0.32 eV (34%)"}, "vibrations": "calculated", "log10_prefactor_per_second_at_250_C": 13.0, "notes_on_the_results": {"doubts": ["By r²SCAN+rVV10 at 250 °C its product mostly falls back, so its rate rests on the assumed further step, and would be higher if that is quicker.", "Its saddle is very loose, or another motion's.", "Its reaction energy is that of a lower form of the product, to which no way was calculated."]}}, "other_reactions": [{"equation": "Ru(tmm)(CO)₃ → Ru(tmm)(CO)₂* + CO", "r²SCAN+rVV10": {"reaction_energy_with_the_by_product_in_the_gas_eV": 1.17}}]}}, "inhibitor_on_the_clean_surfaces": {"Ru(0001)": {"whole_molecule": {"held_by": "3 bonds between its C and the face's Ru", "shortest_distances_Å": {"its C to the face's Ru": 2.14}, "its_most_stretched_bond": "C–C, by 4%", "bader_charge_of_the_bound_molecule_e": -0.39, "binding_energy_eV": {"r²SCAN+rVV10": -2.77, "rev-vdW-DF2": -2.39, "optB88-vdW": -2.13, "spread": "0.64 eV (23%)"}, "vibrations": "calculated", "desorption": {"log10_prefactor_per_second_at_250_C": 16.9, "log10_rate_constant_per_second": {"r²SCAN+rVV10": [-16.2, -9.8, -5.6], "rev-vdW-DF2": [-11.6, -6.1, -2.5], "optB88-vdW": [-8.5, -3.6, -0.4], "spread": [7.7, 6.2, 5.2]}}}, "fastest_reaction_by_r²SCAN+rVV10_at_250_C": {"equation": "C₆H₆ → C₆H₅* + H*, by C–H scission", "doubts": ["Some of these results are doubtful; see the notes after them."], "sort": "scission of one of its C–H bonds", "lengths_at_its_top_Å": {"C–H, parting": 1.64}, "bader_charge_of_the_gas's_atoms_at_its_end_e": -0.83, "reaction_energy_eV": {"r²SCAN+rVV10": -2.45, "rev-vdW-DF2": -2.05, "optB88-vdW": -1.72, "spread": "0.73 eV (30%)"}, "vibrations": "calculated", "log10_prefactor_per_second_at_250_C": 13.0, "notes_on_the_results": {"doubts": ["By r²SCAN+rVV10 at 250 °C its H could return within a second, so its rate holds only if that H is carried off."]}}}, "SiOCH": {"cell": "1.45 nm², 109 atoms before the gas, 1×1 k-points and 540 eV", "whole_molecule": {"held_by": "no bond or hydrogen bond, going by distances", "shortest_distances_Å": {"its C to the face's H": 2.63}, "bader_charge_of_the_bound_molecule_e": 0.03, "binding_energy_eV": {"r²SCAN+rVV10": -0.58, "rev-vdW-DF2": -0.53, "optB88-vdW": -0.75, "HSE06-D3(BJ)": -0.7, "ωB97M-V": -0.65, "spread": "0.22 eV (38%)"}, "vibrations": "calculated", "desorption": {"log10_prefactor_per_second_at_250_C": 15.1, "log10_rate_constant_per_second": {"r²SCAN+rVV10": [9.5, 10.6, 11.3], "rev-vdW-DF2": [10.0, 11.0, 11.6], "optB88-vdW": [7.4, 8.9, 9.8], "HSE06-D3(BJ)": [8.1, 9.4, 10.3], "ωB97M-V": [8.7, 9.9, 10.7], "spread": [2.6, 2.1, 1.8]}}}, "reactions": "None was found, of the sorts that are searched."}}, "inhibitor_layers": {"Ru(0001)": {"form": "a layer of whole C₆H₆ molecules (C₆H₆ → C₆H₆*)", "molecules_in_the_cell": 4, "molecules_per_nm2": 2.5, "height_Å": 2.7, "bonds_to_the_face": {"C–Ru": {"for_each_molecule": 6.0, "mean_Å": 2.24}}, "share_of_the_face_hidden_from_above": 0.86, "widest_opening_from_above_Å": 1.4, "widest_opening_with_one_missing_Å": 4.4, "energy_of_adding_the_first_eV": {"r²SCAN+rVV10": -2.83, "rev-vdW-DF2": -2.46, "optB88-vdW": -2.21, "spread": "0.62 eV (22%)"}}, "SiOCH": {"no_layer": "No layer was built, since by r²SCAN+rVV10 the whole molecule leaves within a second even at 100 °C, and no reaction that was found would leave a lasting product within an hour at 1 kPa and up to 400 °C."}}, "precursor_on_a_full_layer": {"Ru(0001)": {"note": "These take the layer as given, though r²SCAN+rVV10 doesn't show it to stay at 350 °C.", "cell": "1.57 nm², with 148 atoms in the slab and its layer, 2×2 k-points and a cutoff of 540 eV", "not_searched": ["No attack on the inhibitor was searched, since none of the usual sorts suits it and this precursor."], "whole_molecule": {"held_by": "no bond or hydrogen bond, going by distances", "shortest_distances_Å": {"its O to an inhibitor's H": 2.51}, "height_of_its_Ru_above_the_undisturbed_layer's_highest_heavy_atom_Å": 3.6, "bader_charge_of_the_bound_molecule_e": -0.03, "binding_energy_eV": {"r²SCAN+rVV10": -0.54, "rev-vdW-DF2": -0.43, "optB88-vdW": -0.62, "spread": "0.19 eV (35%)"}, "vibrations": "estimated", "desorption": {"log10_rate_constant_per_second": {"r²SCAN+rVV10": [12.5, "at once", "at once"], "rev-vdW-DF2": ["at once", "at once", "at once"], "optB88-vdW": [11.6, 12.7, "at once"]}}}}}, "precursor_on_a_layer_with_one_molecule_missing": {"Ru(0001)": {"note": "These take the layer as given, though r²SCAN+rVV10 doesn't show it to stay at 350 °C.", "cell": "1.57 nm², with 136 atoms in the slab and its layer, 2×2 k-points and a cutoff of 540 eV", "not_searched": ["No further reaction was searched, since in the learned potential the precursor reacts freely with the face itself."], "whole_molecule": {"held_by": "bonding of its C to the face's Ru, bonding of its Ru to the face's Ru and bonding of its O to the face's Ru", "shortest_distances_Å": {"its C to the face's Ru": 1.94}, "height_of_its_Ru_above_the_undisturbed_layer's_highest_heavy_atom_Å": 0.1, "bader_charge_of_the_bound_molecule_e": -1.48, "binding_energy_eV": {"r²SCAN+rVV10": -4.01, "optB88-vdW": -3.44}, "vibrations": "estimated", "desorption": {"log10_prefactor_per_second_at_250_C": 20.1, "log10_rate_constant_per_second": {"r²SCAN+rVV10": [-27.3, -18.2, -12.1], "rev-vdW-DF2": [-21.2, -13.3, -7.9], "optB88-vdW": [-20.6, -12.8, -7.5], "spread": [6.7, 5.4, 4.6]}}}, "fastest_reaction_by_r²SCAN+rVV10_at_250_C": {"equation": "Ru(tmm)(CO)₃ → Ru(tmm)(CO)₂* + CO*", "doubts": ["Some of these results are doubtful; see the notes after them."], "sort": "scission of its Ru–CO bond", "lengths_at_its_top_Å": {"Ru–C, parting": 2.68}, "reaction_energy_eV": {"r²SCAN+rVV10": -4.35, "rev-vdW-DF2": -3.85, "optB88-vdW": -3.74, "spread": "0.61 eV (14%)"}, "vibrations": "estimated", "log10_prefactor_per_second_at_250_C": 12.9, "notes_on_the_results": {"doubts": ["By r²SCAN+rVV10 at 250 °C its product mostly falls back, so its rate rests on the assumed further step, and would be higher if that is quicker, as when its parts move apart on the metal or one of them desorbs."]}}}}, "comparison": {"about": "These are calculated steps on ideal slabs, and no forecast of whether or where a film grows, even where the methods agree. A rule that we built on such steps called 22 of 50 published cases of selective deposition rightly (44%), where always saying “no selectivity” gets 25. What follows comes from the same states as the rates above. The precursor's uptake is how often an empty site gains it for at least a second. Where the bound molecule stays that long, every collision is assumed to count, less any that a calculated saddle before that state turns back. Otherwise it's the collisions times the chance of its likeliest reaction that leaves its central atom there. It has a range where a product can fall back or carry that atom off, or where the whole molecule, if it ignored its neighbours, would fill most sites but leaves within a second, as the further step that uses that state up takes a second or no time. Where r²SCAN+rVV10 has a by-product leave within that second, its calculated exit is the further step, and gives no range. By our own criterion the inhibitor stays where a lone molecule takes the layer's form within 100 s at 100 Pa, and then can't return to the gas within a second. A form that loses an H to a metal, or an acidic one to a bare metallic nitride's N or a metal's adsorbed O (whose hop to the metal is assumed), stays instead unless it's over 0.2 eV uphill in free energy, with that H adsorbed or gone as H₂ at 0.1 Pa, and always where we lack the H's energy. The layer is then taken to be complete, unless heat removes one of its molecules, or takes one over the top of a scission on a metal (other than a β hydrogen's), within a second, which may only thin it, and the precursor then has no rate. Nor has it where a form that wouldn't last crosses such a top, or loses one of two fragments other than H, sooner than it returns to the gas. Otherwise, where no form stays the surface is taken to be clean, though a few molecules may still break there, and where only another form does, whose layer wasn't calculated, the precursor has no rate. A layer is full by our own cut-off on what a further molecule gains, and a missing molecule's site is as it was before the inhibitor came. Further bonds, cross-links and reactions of a molecule's leftover ligands are left out, and only a few sorts of loss were searched. A form that has given off a by-product is assumed not to return, though on a hydroxylated oxide it might, by taking a neighbouring OH's proton.", "the_inhibitor's_fate": {"Ru(0001)": {"r²SCAN+rVV10": ["stays", "stays", "is thinned by heat"], "rev-vdW-DF2": ["stays", "is thinned by heat", "is thinned by heat"], "optB88-vdW": ["stays", "is thinned by heat", "is thinned by heat"]}, "SiOCH": {"r²SCAN+rVV10": ["doesn't stay", "doesn't stay", "doesn't stay"], "rev-vdW-DF2": ["doesn't stay", "doesn't stay", "doesn't stay"], "optB88-vdW": ["doesn't stay", "doesn't stay", "doesn't stay"], "HSE06-D3(BJ)": ["doesn't stay", "doesn't stay", "doesn't stay"], "ωB97M-V": ["doesn't stay", "doesn't stay", "doesn't stay"]}}, "log10_of_the_precursor's_uptake_on_Ru(0001)_over_that_on_SiOCH": {"without the inhibitor": {"r²SCAN+rVV10": [11.0, 10.3, "8.9 to 11.4"], "rev-vdW-DF2": [11.2, "9.9 to 11.8", "9.0 to 12.7"], "optB88-vdW": ["7.5 to 8.8", "7.0 to 10.2"]}}, "at_250_C": {"the inhibitor": "By r²SCAN+rVV10, on Ru(0001) the inhibitor stays, and on SiOCH it doesn't stay. On Ru(0001) the full layer's last molecule desorbs in about 10^0 s. On Ru(0001) no rate is given for the layer's loss by H₂. By rev-vdW-DF2 and optB88-vdW, on Ru(0001) it is thinned by heat. The film's own surface is like Ru(0001), so in this model further doses of the inhibitor would fare on the film as they do there.", "without the inhibitor": "By r²SCAN+rVV10, on Ru(0001) the precursor binds by 4.2 eV and stays, and is assumed to be taken up at every collision, which is an upper limit, as any barrier on its way in is left out. On Ru(0001) its bound state already has a bond far longer than in the gas, and so is partly reacted. On SiOCH the precursor is taken up by reacting (O–H* + Ru(tmm)(CO)₃ → O–Ru(CO)₃(tmm·H)*), at about 10^-6 s⁻¹. On SiOCH that reaction may have an easier way than the one that is given, so the rate may be too low. Its calculated uptake is at least tenfold faster on Ru(0001) by all 3 methods."}}, "run_times": {"about": "Measured hours of all the calculations that this pair draws on, most of which other records share. A card is a GPU.", "programs": ["dft", "dft", "PET-MAD-S 1.6.0", "simple-dftd3 1.7"], "r²SCAN+rVV10": {"core_hours": 672.5}, "rev-vdW-DF2": {"core_hours": 109.81}, "optB88-vdW": {"core_hours": 108.76}, "HSE06-D3(BJ)": {"core_hours": 1.91, "card_hours": 0.06}, "ωB97M-V": {"core_hours": 4.46, "card_hours": 0.11}, "searches, and other runs": {"core_hours": 236.66, "card_hours": 0.14}}}